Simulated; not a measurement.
{"formula": "Ca3Cr2O8", "space_group": "C2", "property": "Bader charges", "method": {"name": "r²SCAN+U (U = 1 eV on Cr), with Bader's analysis of the density", "program": "our DFT code", "known_error": "In our tests on over 100 crystals, our DFT code's and VASP's mean charges of an element differed by 0.01 e in the median, and by about 0.3 e at most, in perchlorates, where our DFT code's match a calculation with all the electrons."}, "notes": ["Sites are numbered by element in the order of the structure's list, and are given only where an element's atoms differ by 0.05 e or more.", "A Bader charge is not an oxidation state: in a salt it's usually smaller, and in an alloy it also counts how the atoms share the space.", "Our own script averages the atoms' charges, and gives any maximum of the density on a bond between two like atoms of a non-metal or metalloid to those atoms.", "The remaining notes are on the crystal's structure and ground state.", "r²SCAN+U can choose the wrong magnetic order, or give one to a crystal that really has none.", "With a U, an order of the d orbitals can distort a crystal far more than it really does."], "values": {"mean_charges_e": {"Ca": 1.64, "Cr": 2.09, "O": -1.14}, "charges_of_unlike_sites_e": {"O1": -1.14, "O2": -1.14, "O3": -1.11, "O4": -1.16}, "mean_basin_volumes_Å3": {"Ca": 11.9, "Cr": 7.3, "O": 14.0}}, "structure": {"cell": {"a": 9.536, "b": 5.368, "c": 7.102, "beta": 116.85}, "sites": [["Ca", "2a", 0, 0, 0], ["Ca", "4c", 0.1988, 0.0576, 0.5973], ["Cr", "4c", 0.0971, 0.5557, 0.7893], ["O", "4c", 0.0063, 0.2774, 0.7061], ["O", "4c", 0.0418, 0.7818, 0.321], ["O", "4c", 0.1734, 0.6197, 0.0471], ["O", "4c", 0.2401, 0.5942, 0.7087]], "relaxed_in": "r²SCAN+U (U = 1 eV on Cr)", "starting_structure": "a guess, made by putting other elements into another crystal's structure, and relaxing or resizing it with learned potentials"}, "ground_state": {"method": "r²SCAN+U", "program": "our DFT code", "energy_above_hull_meV_per_atom": 52, "magnetic_order": "ferromagnetic"}, "notes_on_the_results": {"notes": ["The remaining notes are on the crystal's structure and ground state.", "The crystal's relaxation began in space group R-3m with 13 atoms in the primitive cell, and didn't keep that symmetry.", "In our tests on oxides of tetravalent or pentavalent Cr, so narrow a gap in r²SCAN with a U was typically a quarter of HSE06's. So it may be several times too narrow, though the only one that we could set against measurement was too wide."]}, "run_times": {"this_property": ["Our DFT code, r²SCAN+U single point with Bader charges (13 atoms, 240 k-points, spin-polarised): 32 s on 16 vCPUs (AMD EPYC)."]}}